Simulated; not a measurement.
{"material": "amorphous SiO₂/largely crystalline HfO₂ with an oxide layer of 50% Li and 50% Mg", "family": "dipole layers between amorphous silica and largely crystalline hafnia", "design": {"dopant": "Li", "codopant": "Mg", "share": 50}, "added_cations_1e14_per_cm2": {"Li": 3.63, "Mg": 3.63}, "method": "Learned potentials made this structure. NEP89 quenched the two films, and PET-MAD relaxed them, and then, with every mass set to 25 u, melted the middle of the stack at 5000 K, held it at 3200 K for 4.5 ps, cooled it to 1400 K in 9 ps and then to 100 K, and relaxed it. r²SCAN at 500 eV (PAW, Γ point, dipole correction) then relaxed it for up to 12 steps, towards 0.12 eV/Å. Atoms tagged 0 stayed where the potentials put them, and those tagged 2 moved as one body. The undoped stacks' and crystalline oxides' values were calculated beforehand in the DFT code, with the same PAW files. A threshold shift is the vacuum step of a blank, which is the same stack with a layer of HfO₂, less this stack's.", "check_against_measurements": "This method missed its check: for six elements, differences between mean shifts were 0.32 V off, where 0.25 was allowed and predicting no change gives 0.44. That supports a large change's direction, and not its size. The other quantities are unchecked. No measured shift was compared for Li.", "limits": "There is no silicon channel, gate metal or fixed charge, and the layer was put at the interface by hand. The potentials have no explicit long-range electrostatics. PET-MAD's energies favour large dipoles more than r²SCAN's do, so it probably exaggerates differences between layers. The slab's free faces can set its gap. The melt's height is fixed by an assumed volume for each oxide, which the added thickness mostly repeats.", "note": "This is one small glass. Its step scatters from glass to glass by 0.6 to 1.2 V, depending on the layer, so only the mean of many is a prediction. A state's shares are as the DFT code divides it among the atoms, and another division would give other shares.", "zero_of_the_shifts": "The blank only adds HfO₂ to HfO₂, which should shift nothing, yet its vacuum step lies 0.26 ± 0.05 V from that of the stack with no layer, for an unknown cause. So the zero of these shifts is unsure by about that much, and those from the blank were mostly more negative than the measured ones.", "threshold_shift_of_all_cells_V": {"mean": -0.678, "standard_error": 0.085, "cells": 128, "mean_from_the_stack_with_no_layer": -0.414}, "r2SCAN": {"vacuum_step_hafnia_less_silica_eV": -0.801, "slab_gap_eV": 4.448, "highest_filled_state_shares": {"Si": 0.0, "O": 0.95, "Hf": 0.04, "Mg": 0.0, "Li": 0.01}, "lowest_empty_state_shares": {"Si": 0.01, "O": 0.45, "Hf": 0.48, "Mg": 0.05, "Li": 0.0}, "threshold_shift_V": -0.815, "largest_force_left_eV_per_angstrom": 0.075, "dopants": {"Li": {"effective_coordination_number": 3.22, "oxygen_bond_angstrom": 1.981, "share_of_its_oxygens_on_Si": 0.64, "share_of_its_oxygens_on_Hf": 0.57}, "Mg": {"effective_coordination_number": 4.33, "oxygen_bond_angstrom": 2.031, "share_of_its_oxygens_on_Si": 0.5, "share_of_its_oxygens_on_Hf": 0.62}}, "Si_O_Si_bridges": 41, "oxygens_on_one_Si": 14, "O_O_bonds": 0}, "structure_from_the_learned_potentials": {"cell_angstrom": [10.5, 10.5, 27.0], "elements": "Si O Si O O O O O O Si O O O O Si Si O Si O Si O O O O Si O Si Si O O Si O O Si Si Si O O O Si O Si O O O Si Si Si Si O O O O O O O O O O O Si Si O O Si O O Si O O O O Hf O O O O O O O O O O O Hf Hf Hf O Hf O O O O O Hf Hf O O Hf O Hf O O O Hf O O O O Hf Hf O O Hf O O O O Hf Hf O O Hf Hf O O Hf O O Hf O O O Hf Hf O O O Hf O Hf O Hf O Mg Li O O O Mg O Mg O Li Mg Li Li O", "tags": "11101010110010101110000110000110000010011010110111100110111000100001110011112122211211121222111221212222121122212221211121121112211112211221222211111111111111", "positions_angstrom": [[6.218, 9.739, 10.749], [10.064, 1.321, 10.134], [2.018, 8.129, 13.237], [9.895, 1.526, 6.073], [8.167, 1.233, 11.98], [2.95, 8.216, 5.351], [3.58, 7.628, 13.501], [3.954, 6.67, 8.776], [9.674, 3.385, 11.86], [10.393, 3.002, 13.332], [7.539, 0.433, 5.304], [5.524, 9.154, 5.276], [1.786, 9.676, 13.177], [8.316, 4.594, 7.716], [8.466, 0.718, 13.536], [4.426, 3.384, 8.599], [5.81, 2.93, 12.486], [7.303, 4.347, 8.978], [1.871, 2.436, 10.347], [0.412, 2.685, 6.616], [1.203, 8.597, 7.262], [1.874, 0.763, 8.24], [1.94, 2.366, 6.199], [7.38, 5.535, 10.021], [7.252, 6.053, 13.447], [10.326, 4.081, 6.051], [7.068, 9.426, 5.746], [8.041, 10.284, 8.346], [0.317, 2.795, 8.245], [5.354, 8.573, 9.953], [2.361, 2.803, 11.841], [9.375, 7.399, 7.296], [2.1, 6.208, 6.845], [9.219, 7.242, 5.679], [4.06, 9.236, 6.005], [2.875, 1.327, 7.05], [9.033, 9.695, 13.521], [3.12, 4.274, 8.27], [8.546, 5.795, 5.354], [8.902, 2.228, 10.901], [9.503, 0.596, 16.313], [1.636, 7.568, 6.072], [6.31, 9.137, 12.234], [5.764, 4.244, 8.245], [7.896, 3.014, 9.886], [5.005, 2.058, 11.427], [8.265, 1.59, 6.181], [4.079, 8.264, 9.0], [1.498, 7.613, 10.209], [4.581, 3.015, 10.174], [7.576, 9.971, 9.861], [0.289, 7.352, 5.146], [3.415, 0.221, 6.006], [1.583, 7.364, 11.783], [2.698, 8.639, 9.764], [9.588, 9.929, 8.01], [2.745, 4.319, 12.137], [5.492, 0.67, 10.788], [8.717, 6.361, 12.778], [7.849, 1.303, 7.76], [10.303, 8.498, 8.06], [2.657, 5.803, 8.32], [1.576, 6.146, 9.472], [7.112, 9.356, 7.378], [8.732, 4.411, 6.172], [4.313, 8.902, 7.556], [8.168, 8.371, 5.144], [0.918, 1.718, 9.266], [4.221, 0.643, 18.064], [0.087, 8.188, 9.636], [4.19, 2.051, 7.696], [7.878, 3.098, 5.68], [5.365, 8.502, 13.877], [7.342, 4.676, 14.33], [7.639, 8.59, 17.949], [7.226, 0.821, 14.619], [0.659, 4.262, 21.854], [3.911, 3.212, 17.667], [4.161, 4.262, 21.855], [0.66, 9.511, 21.855], [9.412, 1.852, 19.845], [4.4, 10.148, 14.381], [5.798, 6.101, 16.264], [7.66, 9.51, 21.854], [7.776, 10.083, 16.468], [3.931, 9.837, 16.417], [5.864, 7.467, 17.774], [4.162, 9.51, 21.855], [2.36, 7.275, 17.669], [5.911, 9.828, 20.035], [5.909, 1.855, 19.846], [9.412, 9.827, 20.034], [7.664, 5.968, 18.156], [9.498, 1.893, 14.044], [0.438, 4.793, 16.298], [2.41, 8.36, 21.426], [4.157, 7.07, 21.792], [2.364, 5.596, 16.25], [9.412, 3.111, 21.428], [0.948, 3.055, 17.143], [4.161, 5.695, 20.325], [7.663, 4.261, 21.856], [7.663, 7.069, 21.795], [4.162, 1.821, 21.802], [9.422, 7.416, 17.724], [2.41, 4.58, 20.036], [2.498, 8.554, 16.113], [5.879, 6.11, 12.59], [9.412, 4.575, 20.032], [5.911, 3.11, 21.428], [9.412, 8.36, 21.426], [7.595, 0.954, 18.003], [0.661, 7.069, 21.799], [4.162, 0.448, 20.329], [2.405, 7.106, 19.841], [6.309, 3.364, 16.528], [0.662, 1.82, 21.801], [4.442, 3.947, 14.652], [7.574, 4.91, 16.392], [9.378, 7.845, 14.192], [2.413, 1.858, 19.847], [2.596, 0.877, 15.935], [9.621, 1.913, 17.695], [2.411, 3.112, 21.43], [0.743, 0.742, 18.26], [0.633, 8.362, 17.926], [2.462, 1.837, 17.693], [5.912, 4.578, 20.037], [5.912, 7.103, 19.843], [4.248, 4.718, 16.444], [9.361, 6.162, 15.955], [0.837, 7.334, 14.097], [9.102, 3.688, 16.853], [7.662, 0.445, 20.328], [0.66, 5.697, 20.325], [5.868, 8.996, 16.063], [9.2, 8.659, 16.016], [7.661, 1.819, 21.797], [0.662, 0.448, 20.328], [0.283, 4.272, 14.237], [7.663, 5.694, 20.326], [9.414, 7.103, 19.843], [5.911, 8.36, 21.425], [2.412, 9.832, 20.038], [6.189, 2.865, 14.476], [8.835, 5.347, 11.191], [3.563, 1.722, 12.198], [1.297, 2.226, 12.955], [4.159, 5.973, 18.217], [4.574, 4.627, 12.854], [4.134, 8.459, 17.987], [5.691, 2.143, 17.942], [7.201, 7.437, 14.367], [0.607, 9.844, 16.697], [2.713, 0.666, 13.872], [6.136, 6.631, 10.727], [1.432, 5.511, 13.116], [0.512, 5.846, 18.099]]}, "structure_after_r2SCAN": {"cell_angstrom": [10.5, 10.5, 27.0], "elements": "Si O Si O O O O O O Si O O O O Si Si O Si O Si O O O O Si O Si Si O O Si O O Si Si Si O O O Si O Si O O O Si Si Si Si O O O O O O O O O O O Si Si O O Si O O Si O O O O Hf O O O O O O O O O O O Hf Hf Hf O Hf O O O O O Hf Hf O O Hf O Hf O O O Hf O O O O Hf Hf O O Hf O O O O Hf Hf O O Hf Hf O O Hf O O Hf O O O Hf Hf O O O Hf O Hf O Hf O Mg Li O O O Mg O Mg O Li Mg Li Li O", "tags": "11101010110010101110000110000110000010011010110111100110111000100001110011112122211211121222111221212222121122212221211121121112211112211221222211111111111111", "positions_angstrom": [[6.187, 9.786, 10.713], [10.035, 1.313, 10.099], [1.943, 8.178, 13.187], [9.895, 1.526, 6.073], [8.088, 1.313, 11.879], [2.95, 8.216, 5.351], [3.493, 7.667, 13.481], [3.954, 6.67, 8.776], [9.657, 3.451, 11.715], [10.337, 3.099, 13.204], [7.539, 0.433, 5.304], [5.524, 9.154, 5.276], [1.712, 9.715, 12.991], [8.316, 4.594, 7.716], [8.391, 0.828, 13.432], [4.426, 3.384, 8.599], [5.789, 2.976, 12.403], [7.29, 4.362, 8.957], [1.857, 2.443, 10.301], [0.412, 2.685, 6.616], [1.203, 8.597, 7.262], [1.874, 0.763, 8.24], [1.94, 2.366, 6.199], [7.373, 5.564, 9.977], [7.185, 6.17, 13.253], [10.326, 4.081, 6.051], [7.068, 9.426, 5.746], [8.041, 10.284, 8.346], [0.317, 2.795, 8.245], [5.342, 8.593, 9.931], [2.33, 2.862, 11.777], [9.375, 7.399, 7.296], [2.1, 6.208, 6.845], [9.219, 7.242, 5.679], [4.06, 9.236, 6.005], [2.875, 1.327, 7.05], [8.975, 9.818, 13.396], [3.12, 4.274, 8.27], [8.546, 5.795, 5.354], [8.876, 2.263, 10.815], [9.367, 0.741, 16.134], [1.636, 7.568, 6.072], [6.275, 9.233, 12.203], [5.764, 4.244, 8.245], [7.853, 3.02, 9.813], [4.971, 2.076, 11.389], [8.265, 1.59, 6.181], [4.062, 8.266, 8.995], [1.478, 7.604, 10.193], [4.539, 3.058, 10.167], [7.563, 9.984, 9.853], [0.289, 7.352, 5.146], [3.415, 0.221, 6.006], [1.568, 7.324, 11.757], [2.678, 8.631, 9.754], [9.588, 9.929, 8.01], [2.695, 4.388, 12.01], [5.422, 0.701, 10.693], [8.645, 6.494, 12.595], [7.849, 1.303, 7.76], [10.303, 8.498, 8.06], [2.657, 5.803, 8.32], [1.559, 6.147, 9.448], [7.112, 9.356, 7.378], [8.732, 4.411, 6.172], [4.313, 8.902, 7.556], [8.168, 8.371, 5.144], [0.902, 1.704, 9.252], [4.076, 0.798, 17.868], [0.065, 8.184, 9.634], [4.19, 2.051, 7.696], [7.878, 3.098, 5.68], [5.278, 8.563, 13.8], [7.256, 4.795, 14.134], [7.503, 8.744, 17.786], [7.128, 0.928, 14.482], [0.512, 4.432, 21.644], [3.769, 3.369, 17.446], [4.013, 4.432, 21.644], [0.513, 9.681, 21.645], [9.265, 2.023, 19.635], [4.302, 10.233, 14.216], [5.652, 6.256, 16.038], [7.513, 9.68, 21.644], [7.652, 10.229, 16.315], [3.8, 9.985, 16.238], [5.73, 7.61, 17.574], [4.014, 9.681, 21.645], [2.218, 7.433, 17.468], [5.764, 9.998, 19.825], [5.762, 2.025, 19.635], [9.264, 9.998, 19.824], [7.51, 6.129, 17.943], [9.403, 2.03, 13.921], [0.309, 4.952, 16.103], [2.262, 8.53, 21.216], [4.01, 7.241, 21.582], [2.23, 5.762, 16.051], [9.264, 3.281, 21.217], [0.818, 3.193, 16.888], [4.014, 5.866, 20.114], [7.516, 4.431, 21.645], [7.516, 7.239, 21.585], [4.015, 1.991, 21.592], [9.284, 7.569, 17.537], [2.263, 4.75, 19.826], [2.339, 8.736, 15.928], [5.804, 6.238, 12.409], [9.264, 4.745, 19.822], [5.764, 3.28, 21.218], [9.264, 8.53, 21.216], [7.458, 1.115, 17.813], [0.514, 7.239, 21.589], [4.015, 0.619, 20.119], [2.258, 7.276, 19.631], [6.204, 3.516, 16.355], [0.514, 1.99, 21.591], [4.344, 4.081, 14.473], [7.444, 5.068, 16.187], [9.28, 7.954, 14.059], [2.265, 2.028, 19.637], [2.48, 1.022, 15.737], [9.491, 2.079, 17.492], [2.264, 3.282, 21.22], [0.608, 0.907, 18.052], [0.494, 8.511, 17.747], [2.319, 1.996, 17.484], [5.765, 4.748, 19.827], [5.764, 7.274, 19.633], [4.098, 4.884, 16.24], [9.229, 6.316, 15.754], [0.731, 7.421, 14.024], [8.979, 3.868, 16.68], [7.515, 0.616, 20.118], [0.513, 5.868, 20.115], [5.756, 9.102, 15.894], [9.078, 8.807, 15.855], [7.514, 1.989, 21.587], [0.515, 0.618, 20.118], [0.208, 4.405, 14.055], [7.516, 5.865, 20.116], [9.267, 7.273, 19.633], [5.764, 8.531, 21.215], [2.265, 10.002, 19.828], [6.1, 2.98, 14.358], [8.876, 5.428, 11.073], [3.526, 1.782, 12.159], [1.246, 2.305, 12.882], [4.028, 6.131, 18.006], [4.538, 4.723, 12.677], [3.995, 8.609, 17.79], [5.543, 2.298, 17.739], [7.132, 7.52, 14.221], [0.461, 9.997, 16.514], [2.599, 0.717, 13.72], [6.133, 6.718, 10.576], [1.402, 5.593, 12.952], [0.376, 5.997, 17.896]]}, "run_times": ["melt and quench of 2 cells with the learned potential PET-MAD, 64 runs (158 atoms): 2,810 to 4,881 s each on 4 vCPUs (AMD EPYC, Intel Xeon).", "r²SCAN relaxation, 128 runs (158 atoms): 86 to 916 s each on 16 vCPUs (AMD EPYC, Intel Xeon).", "HSE06 single point, 4 runs (158 atoms): 367 to 1,049 s each on 16 vCPUs (AMD EPYC, Intel Xeon)."]}